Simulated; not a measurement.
{"formula": "Li4BiCuO6", "space_group": "C2", "property": "refractive index and optical absorption", "method": {"name": "r²SCAN by independent particles, moved to HSE06's gap, without excitons, local fields, phonons or spin–orbit coupling", "program": "dft", "known_error": "We have no test on magnets, and in our tests on 54 other crystals with direct gaps over 1.2 eV, it missed the refractive index measured below the gap by 3% on average."}, "notes": ["In a magnet one shift for all transitions is crude, and those within an ion's own shell, which colour many such crystals, are missing. If p, d or f levels of Bi form a band edge, spin–orbit coupling mixes them, which can brighten a weak or forbidden transition, though not one that parity forbids.", "The onsets share the error of HSE06's gap. In our tests on nine magnetic oxides of copper, HSE06's gap was always wider than the measured one, by 1.4 eV on average.", "The remaining notes are on the crystal's structure and ground state.", "r²SCAN can choose the wrong magnetic order, or give one to a crystal that really has none."], "caution": "The crystal's structure or ground state is in some doubt; see the notes after the results.", "structure": {"cell": {"a": 5.193, "b": 9.083, "c": 5.151, "beta": 108.58}, "sites": [["Li", "2a", 0, 0, 0], ["Li", "2a", 0, 0.3215, 0], ["Li", "2a", 0, 0.6968, 0], ["Li", "2b", 0, 0.17, 0.5], ["Bi", "2b", 0, 0.5041, 0.5], ["Cu", "2b", 0, 0.8365, 0.5], ["O", "4c", 0.2416, 0.8413, 0.2649], ["O", "4c", 0.2612, 0.4901, 0.2648], ["O", "4c", 0.2271, 0.6758, 0.7389]], "relaxed_in": "r²SCAN", "starting_structure": "a calculated one from the Open Quantum Materials Database"}, "values": {"refractive_index_at_long_wavelengths": 2.15, "electronic_permittivity": 4.64, "refractive_index_at_589_nm": 2.3, "refractive_index_at_589_nm_by_polarisation": {"nearly perpendicular to the ab plane": 2.23, "at 8° from a": 2.33, "along b": 2.34}, "birefringence_at_long_wavelengths": 0.091, "birefringence_at_589_nm": 0.108, "abbe_number": 8.8, "onset_of_direct_absorption_at_1_per_μm_eV": 2.97, "onset_above_band_gap_eV": 0.05, "onset_of_direct_absorption_at_10_per_μm_eV": 3.1, "direct_absorption_at_589_nm_per_μm": 0, "efficiency_of_an_ideal_solar_cell_0.5_μm_thick_by_direct_absorption_percent": 4.6}, "ground_state": {"method": "r²SCAN", "program": "dft", "energy_above_hull_meV_per_atom": 9, "magnetic_order": "antiferromagnetic"}, "notes_on_the_results": {"notes": ["Every transition is moved up by 1.47 eV, which makes the least direct gap 2.97 eV, as in HSE06. The band gap in HSE06 is 2.92 eV, and without phonons nothing is absorbed between the two.", "The transition across r²SCAN's least direct gap is weak: its Kane energy 2|p|²/m is 0.04 eV, as a mean over polarisations. No transition at that point up to 3.0 eV higher has a mean Kane energy of 1 eV.", "The polarisations' onsets lie close together: their spread, from where one reaches 1 per μm to where all do, is 0.04 eV.", "Up to 10 eV, the mean ε₂, smoothed by 0.1 eV, has 5 peaks, of which the lowest in energy and the most prominent are 1.9 at 3.2 eV, 7.1 at 3.8 eV, 5.2 at 5.2 eV and 3.9 at 9.5 eV.", "Sunlight (AM1.5G) offers 2.3 mA/cm² above the band gap of 2.92 eV, of which a film 500 nm thick on a mirror, with no reflection at its front, absorbs 1.9. With only the radiative loss of a perfect absorber with that gap, a film's efficiency would be 4.6%.", "The remaining notes are on the crystal's structure and ground state.", "Without a U, the gap in r²SCAN of a compound with moments on an open d shell can be several times too narrow."]}, "run_times": {"this_property": ["HSE06 single point with band energies (24 atoms, 32 k-points, bands at 6 k-points, spin-polarised): 92 s on 16 vCPUs (Intel Xeon).", "r²SCAN single point with independent-particle optics (24 atoms, 160 k-points, 80-point k-mesh for the optics, 140 bands, k·p interpolation between the k-points, spin-polarised): 1.7 min on 16 vCPUs (Intel Xeon).", "r²SCAN single point with independent-particle optics (24 atoms, 160 k-points, 1 k-point for the optics, 32 empty bands, spin-polarised): 80 s on 16 vCPUs (Intel Xeon).", "Together these used 73 vCPU-minutes."]}}